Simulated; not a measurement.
{"formula": "YIn3S6", "space_group": "P2_1/m", "property": "point defect", "of": {"defect": "F on S's site", "site": ["S", "2e", 0.9631, 0.25, 0.101]}, "method": {"name": "HSE06 supercell at one k-point, with the atoms held where r²SCAN left them after a search in PBEsol, and corrected for its size", "program": "VASP 6.6.1, with our DFT code for the band gap and the permittivities, and pydefect 0.10.1 for the correction"}, "notes": ["Only the nearest neighbours are listed, so longer bonds may be left out.", "A shallow level's depth isn't the hybrid's own, since the model takes its mass and permittivity from the study in r²SCAN.", "The remaining notes are on the crystal's structure and ground state.", "The gap in r²SCAN is typically 20 to 30% too narrow, by our tests."], "caution": "Some of these results are doubtful; see the notes after them.", "values": {"host_band_gap_eV": 1.98, "stable_charges": [1, 0], "further_charges_may_be_stable": true, "transition_levels": [{"charges": "+1/0", "above_valence_band_eV": 1.98, "below_conduction_band_eV": 0.0, "kind": "shallow donor"}]}, "structure": {"cell": {"a": 10.85, "b": 3.852, "c": 11.221, "beta": 111.95}, "sites": [["Y", "2e", 0.2019, 0.25, 0.051], ["In", "2e", 0.334, 0.25, 0.4387], ["In", "2e", 0.5962, 0.25, 0.1692], ["In", "2e", 0.9824, 0.25, 0.7048], ["S", "2e", 0.1049, 0.25, 0.4515], ["S", "2e", 0.2396, 0.25, 0.7976], ["S", "2e", 0.5616, 0.25, 0.3961], ["S", "2e", 0.5895, 0.25, 0.9283], ["S", "2e", 0.7606, 0.25, 0.7449], ["S", "2e", 0.9631, 0.25, 0.101]], "relaxed_in": "r²SCAN", "starting_structure": "a calculated one from the Alexandria database"}, "ground_state": {"method": "r²SCAN", "program": "our DFT code", "energy_above_hull_meV_per_atom": 34, "magnetic_order": "none"}, "notes_on_the_results": {"notes": ["Charges from +1 to −1 were calculated, in a supercell of 60 atoms whose images lie 10.8 Å apart. There, at one mean-value k-point, away from Γ, VASP relaxed twelve defect structures with PBEsol, and then, with r²SCAN, the best at each charge that the defect held. A relaxation stops, often at its first step in the second functional, once it is predicted to gain under 4 meV more in the first or 8 meV in the second, and that gain is counted. One that runs out of steps may have up to 50 meV left. The size correction (after Kumagai and Oba) uses a static permittivity of 17 to 22 by axis. Of three sites it is on the one that is lowest at a charge of +1, by 0.62 and 0.67 eV in PBEsol. Its other charges were started only there, and on another site its levels may differ. Of the six sites that S has, only three were calculated.", "VASP then ran HSE06 on two of the defect's structures and on the perfect cell, with the atoms held. Those are the states that were stable in r²SCAN or might become so, and the hybrid hasn't tested any other charge. The valence-band top is the perfect cell's highest level, moved by r²SCAN's step from its k-point to the true top, and the gap of 2.0 eV is HSE06's by our DFT code.", "As the Fermi level rises through the gap, the defect's charge goes from +1 to 0. (+1/0) is shallow: no deeper state of its electron was found, and a hydrogen-like model with a calculated band mass of 0.23 free-electron masses binds it by under 0.01 eV. No negative state was found to be stable in the gap.", "Counting from the valence-band top, the study from r²SCAN's energies, in the same gap, has (+1/0) shallow, under 0.01 eV from the conduction-band bottom by a hydrogen-like model.", "At a charge of +1, it has 2 Y at 2.23 Å and 2 S at 3.18 Å, where S had 3 Y at 2.75 to 2.85 Å, 2 In at 2.80 Å and 2 S at 3.29 Å (of which 1 Y is now 3.45 Å away and 2 In are now 3.41 Å away), and lies 0.7 Å off the site.", "In HSE06 some of the charge is in a band at a charge of 0, so that state is left out.", "At a charge of −1 the extra electrons spread widely from each of the search's usual starting structures that settled in PBEsol, whose conduction band lies too low. So four distorted starting structures were relaxed again at a k-point where that band lies 0.31 eV higher. None gave a settled structure with those electrons localised in the gap. A DX centre isn't ruled out.", "These further numbers aren't settled. A state at a charge of 0 isn't counted, since some of the charge is in a band. If it is counted, then by HSE06's own states, at +1 and 0, (+1/0) lies 0.22 eV inside the conduction band. The energy of so spread an electron depends on the cell. At its one k-point, the perfect crystal's lowest empty level lies 0.44 eV above the conduction-band bottom, and the electron gains up to 0.10 eV by exchange with itself."], "on_the_method": {"known_error": "Twenty donors' levels were 0.13 eV from measured ones on average, but the eight deeper than 0.1 eV were 0.3 off and the worst 1.2."}}, "run_times": {"this_property": ["Our DFT code, r²SCAN single point (20 atoms, 24 k-points): 14 s on 4 vCPUs (Intel Xeon 6975P-C).", "Our DFT code, HSE06 single point with band energies (20 atoms, 30 k-points, bands at 3 k-points): 3.9 min on 16 vCPUs (AMD EPYC).", "Our DFT code, r²SCAN single point with band energies (20 atoms, 48 k-points, bands at 4 k-points): 21 s on 4 vCPUs (Intel Xeon).", "Our DFT code, r²SCAN DFPT Γ-point phonons, permittivity and Born charges with their ground state (20 atoms, 40 k-points, further k-points of its own for the field's response): 5.2 min on 4 vCPUs (AMD EPYC).", "pydefect, finite-size charge corrections, 12 runs: 2 s each on 4 vCPUs (Intel Xeon), summing to 24 s.", "Its runs, timed or not, include those on the perfect crystal, and the semilocal search for the defect's structures."]}}